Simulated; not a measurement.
{"material": "amorphous SiO₂/largely crystalline HfO₂ with an oxide layer of 50% In and 50% Li, at 3.6×10¹⁴ cations/cm²", "family": "thinner and thicker dipole layers between amorphous silica and largely crystalline hafnia", "design": {"dopant": "Li", "codopant": "In", "share": 50, "cations": 4}, "added_cations_1e14_per_cm2": {"In": 1.81, "Li": 1.81}, "method": "Learned potentials made this structure. NEP89 quenched the two films, and PET-MAD relaxed them, and then, with every mass set to 25 u, melted the middle of the stack at 5000 K, held it at 3200 K for 4.5 ps, cooled it to 1400 K in 9 ps and then to 100 K, and relaxed it. r²SCAN at 500 eV (PAW, Γ point, dipole correction) then relaxed it for up to 12 steps, towards 0.12 eV/Å. Atoms tagged 0 stayed where the potentials put them, and those tagged 2 moved as one body. The undoped stacks' and crystalline oxides' values were calculated beforehand in the DFT code, with the same PAW files. A threshold shift is the vacuum step of a blank, which is the same stack with a layer of HfO₂, less this stack's. The blank's layer has as many cations as this one. What HSE06 adds to the blank is taken from a blank with eight. No cell was tested for whether bonds still join the silica to the hafnia.", "check_against_measurements": "At this dose the method failed its check. With La, Al and Y, mean shifts from the blank were 0.165 V off, where predicting no shift gives 0.166, though the three came out in the measured order. From the stack with no layer, which wasn't the check's zero, they were 0.05 V off. The measured values were interpolated or scaled from other doses, and the other elements and quantities are unchecked at this one. No measured shift was compared for In. No measured shift was compared for Li.", "limits": "There is no silicon channel, gate metal or fixed charge, and the layer was put at the interface by hand. The potentials have no explicit long-range electrostatics. PET-MAD's energies favour large dipoles more than r²SCAN's do, so it probably exaggerates differences between layers. The slab's free faces can set its gap. The melt's height is fixed by an assumed volume for each oxide, which the added thickness mostly repeats.", "note": "This is one small glass. Its step scatters from glass to glass by 0.6 to 1.2 V, depending on the layer, so only the mean of many is a prediction. A state's shares are as the DFT code divides it among the atoms, and another division would give other shares.", "zero_of_the_shifts": "The blank only adds HfO₂ to HfO₂, which should shift nothing, yet its vacuum step lies 0.21 ± 0.05 V from that of the stack with no layer, for an unknown cause. So the zero of these shifts is unsure by about that much, and those from the blank were mostly more negative than the measured ones.", "threshold_shift_of_all_cells_V": {"mean": -0.477, "standard_error": 0.083, "cells": 128, "mean_from_the_stack_with_no_layer": -0.264}, "r2SCAN": {"vacuum_step_hafnia_less_silica_eV": -2.513, "slab_gap_eV": 3.57, "highest_filled_state_shares": {"O": 0.95, "Si": 0.01, "Hf": 0.03, "In": 0.01, "Li": 0.0}, "lowest_empty_state_shares": {"O": 0.43, "Si": 0.0, "Hf": 0.57, "In": 0.0, "Li": 0.0}, "threshold_shift_V": 0.695, "largest_force_left_eV_per_angstrom": 0.094, "dopants": {"In": {"effective_coordination_number": 4.17, "oxygen_bond_angstrom": 2.108, "share_of_its_oxygens_on_Si": 0.3, "share_of_its_oxygens_on_Hf": 0.9}, "Li": {"effective_coordination_number": 3.56, "oxygen_bond_angstrom": 2.104, "share_of_its_oxygens_on_Si": 0.38, "share_of_its_oxygens_on_Hf": 0.88}}, "Si_O_Si_bridges": 44, "oxygens_on_one_Si": 8, "O_O_bonds": 0}, "structure_from_the_learned_potentials": {"cell_angstrom": [10.5, 10.5, 28.0], "elements": "O O O Si O O Si Si O O O O O O Si O O Si Si O O O Si O O Si Si Si Si O O O Si Si O O O O O O O O O Si O Si O O O O O O Si Si Si O Si O Si O Si O O Si O Si Si O O O O O O O Hf Hf O O O Hf O O O Hf O Hf Hf O O O O Hf O Hf O O Hf O Hf O Hf O O Hf O Hf O O O O O O Hf O O O O Hf Hf Hf O O O O O Hf O Hf O O O Hf Hf Hf O O Hf O Hf O O O O O O In Li In O O O Li", "tags": "01010100010011000111100111110000001010000111001100110011100000001111001121211112211112222111111121111222212212222111221122211112121121122122112111111111", "positions_angstrom": [[1.491, 1.993, 9.052], [2.229, 4.088, 10.54], [9.067, 2.102, 5.546], [5.66, 8.491, 13.896], [9.126, 8.83, 7.703], [2.156, 3.349, 13.118], [10.117, 4.784, 8.427], [3.852, 3.66, 6.715], [1.049, 8.034, 7.77], [5.52, 8.392, 9.849], [8.272, 7.332, 5.703], [5.706, 0.946, 8.273], [7.67, 2.022, 10.112], [0.475, 10.113, 9.123], [5.2, 6.271, 7.329], [8.322, 10.027, 5.508], [3.523, 3.583, 8.275], [0.958, 0.811, 10.05], [2.108, 4.568, 12.082], [8.954, 3.597, 11.919], [7.343, 8.398, 11.658], [2.605, 4.09, 5.802], [10.39, 8.672, 8.706], [2.203, 0.284, 11.008], [3.233, 5.704, 12.349], [8.76, 2.032, 11.362], [6.282, 9.332, 10.853], [9.703, 4.998, 11.544], [1.323, 4.971, 6.177], [8.034, 4.657, 5.9], [4.728, 7.453, 6.323], [4.507, 6.543, 8.777], [7.152, 0.854, 9.024], [3.943, 8.838, 6.619], [3.092, 7.775, 10.68], [4.949, 4.838, 6.625], [10.044, 4.838, 9.986], [9.481, 3.463, 7.723], [6.614, 1.457, 5.827], [8.233, 0.871, 7.805], [0.058, 4.29, 5.437], [7.354, 10.066, 9.906], [3.601, 1.078, 13.059], [4.072, 7.936, 9.409], [1.112, 4.947, 7.805], [1.286, 8.006, 6.158], [10.236, 1.455, 10.901], [3.868, 2.093, 10.445], [4.82, 10.1, 6.192], [6.773, 6.34, 7.59], [8.87, 6.337, 11.885], [9.767, 8.074, 10.133], [9.26, 3.594, 6.106], [5.319, 1.043, 6.682], [2.776, 2.939, 9.544], [4.913, 7.804, 12.603], [3.71, 0.813, 11.445], [9.29, 6.03, 7.788], [9.034, 8.709, 6.079], [0.013, 8.662, 5.429], [8.076, 6.075, 6.706], [2.578, 8.879, 5.769], [1.52, 6.485, 5.68], [8.101, 0.973, 6.182], [6.51, 9.888, 13.745], [3.39, 7.317, 12.233], [8.928, 7.962, 11.581], [2.349, 7.99, 13.248], [3.565, 8.89, 8.198], [4.25, 2.17, 6.286], [5.08, 10.397, 11.317], [8.354, 1.123, 12.629], [6.869, 5.401, 21.864], [0.204, 6.24, 17.643], [4.157, 5.638, 21.964], [8.924, 5.419, 18.173], [1.885, 2.862, 16.113], [4.415, 9.09, 14.795], [10.18, 1.954, 14.538], [4.273, 1.736, 22.004], [8.181, 0.287, 22.006], [7.668, 5.28, 16.593], [7.371, 3.763, 18.774], [1.239, 7.978, 17.514], [10.442, 4.968, 14.996], [6.938, 7.329, 21.178], [1.375, 3.594, 20.395], [5.235, 7.351, 22.397], [10.454, 3.519, 21.983], [8.849, 10.014, 15.842], [2.41, 6.879, 18.988], [9.376, 10.492, 13.974], [2.898, 0.663, 15.595], [2.355, 9.2, 14.86], [7.639, 0.81, 18.768], [4.921, 0.622, 18.108], [9.531, 9.109, 21.799], [3.33, 9.465, 19.847], [4.588, 9.115, 18.176], [2.843, 5.685, 16.52], [8.54, 9.508, 17.722], [7.997, 8.087, 22.571], [8.284, 6.211, 20.033], [9.147, 5.138, 21.558], [5.664, 1.985, 20.571], [3.324, 1.895, 17.291], [2.687, 2.145, 20.922], [4.867, 5.425, 20.149], [7.664, 2.251, 16.113], [2.303, 5.051, 21.401], [2.952, 0.028, 22.163], [8.456, 9.042, 20.089], [6.359, 3.907, 20.416], [8.413, 7.474, 17.626], [2.082, 1.008, 18.531], [2.143, 4.017, 18.572], [10.23, 6.798, 22.044], [4.146, 8.965, 21.633], [6.421, 2.218, 17.559], [6.71, 7.066, 16.607], [4.604, 3.686, 22.478], [5.465, 0.046, 22.124], [7.992, 3.325, 21.462], [0.025, 9.383, 18.126], [0.969, 10.422, 13.978], [1.104, 4.705, 16.561], [6.462, 9.067, 17.304], [9.358, 1.83, 21.34], [4.715, 3.475, 18.078], [0.179, 0.381, 21.951], [0.957, 7.989, 15.577], [3.753, 5.367, 18.213], [6.801, 0.145, 20.498], [1.697, 1.842, 14.32], [9.951, 3.737, 17.459], [2.85, 7.379, 21.859], [1.66, 0.249, 20.43], [5.085, 6.918, 17.797], [1.266, 6.856, 20.652], [5.771, 8.8, 20.23], [0.104, 1.901, 19.839], [10.485, 5.138, 20.001], [0.808, 8.825, 20.767], [5.05, 2.091, 15.979], [9.587, 8.779, 12.82], [5.091, 0.69, 14.534], [0.427, 6.774, 13.994], [9.035, 3.523, 15.43], [0.637, 5.278, 12.273], [2.999, 8.881, 17.009], [6.485, 7.371, 14.698], [0.299, 1.943, 17.931]]}, "structure_after_r2SCAN": {"cell_angstrom": [10.5, 10.5, 28.0], "elements": "O O O Si O O Si Si O O O O O O Si O O Si Si O O O Si O O Si Si Si Si O O O Si Si O O O O O O O O O Si O Si O O O O O O Si Si Si O Si O Si O Si O O Si O Si Si O O O O O O O Hf Hf O O O Hf O O O Hf O Hf Hf O O O O Hf O Hf O O Hf O Hf O Hf O O Hf O Hf O O O O O O Hf O O O O Hf Hf Hf O O O O O Hf O Hf O O O Hf Hf Hf O O Hf O Hf O O O O O O In Li In O O O Li", "tags": "01010100010011000111100111110000001010000111001100110011100000001111001121211112211112222111111121111222212212222111221122211112121121122122112111111111", "positions_angstrom": [[1.491, 1.993, 9.052], [2.2, 4.087, 10.495], [9.067, 2.102, 5.546], [5.594, 8.377, 13.815], [9.126, 8.83, 7.703], [2.062, 3.287, 13.04], [10.117, 4.784, 8.427], [3.852, 3.66, 6.715], [1.049, 8.034, 7.77], [5.485, 8.42, 9.833], [8.272, 7.332, 5.703], [5.706, 0.946, 8.273], [7.678, 2.022, 10.104], [0.426, 10.122, 9.129], [5.2, 6.271, 7.329], [8.322, 10.027, 5.508], [3.523, 3.583, 8.275], [0.955, 0.809, 10.035], [2.069, 4.531, 12.04], [8.946, 3.532, 11.976], [7.328, 8.334, 11.588], [2.605, 4.09, 5.802], [10.39, 8.672, 8.706], [2.212, 0.25, 10.947], [3.233, 5.623, 12.322], [8.756, 1.987, 11.356], [6.282, 9.326, 10.836], [9.674, 4.932, 11.537], [1.323, 4.971, 6.177], [8.034, 4.657, 5.9], [4.728, 7.453, 6.323], [4.507, 6.543, 8.777], [7.152, 0.854, 9.024], [3.943, 8.838, 6.619], [3.037, 7.714, 10.622], [4.949, 4.838, 6.625], [9.989, 4.735, 9.983], [9.481, 3.463, 7.723], [6.614, 1.457, 5.827], [8.233, 0.871, 7.805], [0.058, 4.29, 5.437], [7.361, 10.064, 9.903], [3.552, 1.039, 13.004], [4.053, 7.928, 9.393], [1.112, 4.947, 7.805], [1.286, 8.006, 6.158], [10.259, 1.455, 10.927], [3.863, 2.095, 10.43], [4.82, 10.1, 6.192], [6.773, 6.34, 7.59], [8.812, 6.258, 11.836], [9.78, 8.013, 10.108], [9.26, 3.594, 6.106], [5.319, 1.043, 6.682], [2.772, 2.934, 9.528], [4.862, 7.736, 12.504], [3.706, 0.794, 11.392], [9.29, 6.03, 7.788], [9.034, 8.709, 6.079], [0.013, 8.662, 5.429], [8.076, 6.075, 6.706], [2.578, 8.879, 5.769], [1.52, 6.485, 5.68], [8.101, 0.973, 6.182], [6.452, 9.762, 13.661], [3.346, 7.234, 12.154], [8.901, 7.877, 11.517], [2.296, 7.899, 13.151], [3.565, 8.89, 8.198], [4.25, 2.17, 6.286], [5.09, 10.405, 11.306], [8.319, 1.016, 12.565], [6.633, 5.156, 21.642], [0.04, 6.039, 17.458], [3.921, 5.393, 21.742], [8.757, 5.204, 17.97], [1.811, 2.739, 15.941], [4.354, 8.965, 14.73], [10.12, 1.798, 14.473], [4.037, 1.49, 21.781], [7.945, 0.041, 21.784], [7.474, 5.051, 16.405], [7.195, 3.53, 18.583], [1.062, 7.777, 17.324], [10.221, 4.852, 14.8], [6.702, 7.083, 20.955], [1.139, 3.349, 20.172], [4.999, 7.106, 22.175], [10.219, 3.273, 21.761], [8.76, 9.855, 15.734], [2.229, 6.659, 18.807], [9.335, 10.367, 13.895], [2.779, 0.509, 15.488], [2.248, 9.063, 14.755], [7.482, 0.604, 18.606], [4.766, 0.405, 17.918], [9.295, 8.863, 21.577], [3.111, 9.242, 19.626], [4.423, 8.9, 17.98], [2.635, 5.553, 16.324], [8.383, 9.286, 17.576], [7.761, 7.841, 22.348], [8.048, 5.966, 19.811], [8.911, 4.892, 21.335], [5.428, 1.739, 20.348], [3.164, 1.74, 17.17], [2.452, 1.899, 20.7], [4.631, 5.18, 19.927], [7.496, 2.038, 15.885], [2.067, 4.805, 21.179], [2.716, -0.218, 21.941], [8.22, 8.796, 19.866], [6.123, 3.661, 20.193], [8.275, 7.251, 17.424], [1.881, 0.818, 18.339], [1.964, 3.811, 18.379], [9.994, 6.552, 21.821], [3.91, 8.72, 21.411], [6.284, 2.031, 17.359], [6.555, 6.848, 16.447], [4.368, 3.44, 22.256], [5.229, -0.2, 21.901], [7.756, 3.08, 21.24], [-0.129, 9.176, 18.002], [0.916, 10.303, 13.822], [0.917, 4.533, 16.321], [6.325, 8.846, 17.158], [9.122, 1.585, 21.118], [4.558, 3.281, 17.957], [-0.057, 0.135, 21.729], [0.764, 7.89, 15.404], [3.548, 5.178, 18.009], [6.565, -0.1, 20.276], [1.643, 1.712, 14.181], [9.787, 3.538, 17.225], [2.614, 7.133, 21.637], [1.424, 0.003, 20.208], [4.9, 6.715, 17.601], [1.031, 6.61, 20.43], [5.536, 8.554, 20.008], [-0.136, 1.666, 19.615], [10.243, 4.886, 19.774], [0.573, 8.579, 20.544], [4.886, 1.985, 15.843], [9.567, 8.633, 12.784], [5.033, 0.564, 14.432], [0.181, 6.766, 13.834], [8.843, 3.354, 15.196], [0.617, 5.279, 12.217], [2.818, 8.682, 16.845], [6.415, 7.214, 14.551], [0.109, 1.748, 17.689]]}, "run_times": ["melt and quench of 2 cells with the learned potential PET-MAD, 64 runs (152 atoms): 3,425 to 6,943 s each on 4 vCPUs (AMD EPYC, Intel Xeon).", "r²SCAN relaxation, 128 runs (152 atoms): 103 to 882 s each on 16 vCPUs (AMD EPYC, Intel Xeon).", "HSE06 single point, 4 runs (152 atoms): 341 to 690 s each on 16 vCPUs (AMD EPYC, Intel Xeon)."]}